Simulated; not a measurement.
{"formula": "Hf6In2N", "space_group": "P-3m1", "property": "plasma frequency and Fermi velocity", "method": {"name": "r²SCAN", "program": "The DFT code and BoltzTraP2 26.3.1", "known_error": "In our tests on 28 metals, its plasma frequencies missed the measured ones by 13% in the median and were mostly too high, most of all in the magnets Fe and FeSn, at 1.7 and 2.6 times the measured."}, "notes": ["BoltzTraP2 interpolated the bands from 997 irreducible k-points. The sums over the Fermi surface are at 300 K, without spin–orbit coupling. The plasma frequency is Drude's, unscreened. All electrons are taken to have one mean free path λ, which isn't calculated. Correlations that make electrons heavier are left out.", "These are the figures of the magnetic order that is given, and can change much with that order."], "caution": "The crystal's structure or ground state is in some doubt; see the notes after the results.", "structure": {"cell": {"a": 6.286, "c": 5.132}, "sites": [["Hf", "6i", 0.1663, 0.8337, 0.2559], ["In", "2d", "1/3", "2/3", 0.7551], ["N", "1a", 0, 0, 0]], "relaxed_in": "r²SCAN", "starting_structure": "a calculated one from the Alexandria database"}, "values": {"plasma_frequency_eV": 2.34, "rms_fermi_velocity_1e5_m_per_s": 2.6, "resistivity_times_mean_free_path_1e-16_ohm_m2": 26.3, "lowest_plasma_frequency_eV": 2.31, "highest_plasma_frequency_eV": 2.39, "resistivity_times_mean_free_path_along_best_axis_1e-16_ohm_m2": 25.8, "resistivity_times_mean_free_path_along_worst_axis_1e-16_ohm_m2": 27.4, "spin_polarisation_of_current_percent": -43}, "ground_state": {"method": "r²SCAN", "program": "dft", "energy_above_hull_meV_per_atom": 37, "magnetic_order": "ferromagnetic", "kind_of_order_is_decided_in_this_method": false}, "notes_on_the_results": {"notes": ["The plasma frequency is 2.31 eV in the ab plane and 2.39 along c, with a root mean square of 2.34.", "The resistivity times λ is 25.8 × 10⁻¹⁶ Ω m² in the ab plane and 27.4 along c, with a harmonic mean of 26.3.", "The mean plasma frequency is 1.24 eV for the majority spin and 1.98 eV for the minority spin, which add in squares. In these sums the two spins have 0.22 and 0.39 states per eV and atom, with root-mean-square velocities of 2.29 and 2.76 × 10⁵ m/s. With one relaxation time, the current's spin polarisation is 43%, in favour of the minority spin.", "The remaining notes are on the crystal's structure and ground state.", "The magnetic order is undecided, since the lowest states are too close to rank with confidence. DFT often gives a metal weak moments that the real one lacks, so this one's may not be real."]}, "run_times": {"this_property": ["r²SCAN single point with band energies, 7 runs (9 atoms, 576 k-points, spin-polarised): from 20 s (bands at 70 k-points) to 79 s (bands at 997 k-points) on 16 vCPUs (AMD EPYC), summing to 4.8 min.", "BoltzTraP2, band interpolation and Boltzmann transport, 4 runs (9 atoms, 12 bands): from 6 s (70 irreducible k-points) to 12 s (997 irreducible k-points) on 4 vCPUs (AMD EPYC), summing to 32 s.", "Together these used 78 vCPU-minutes."]}}